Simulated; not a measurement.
{"formula": "Ga(NH3)2Cl3", "space_group": "C2/m", "property": "effective masses", "method": {"name": "r²SCAN+rVV10 without spin–orbit coupling or phonons, as the bare bands' conductivity masses, averaged over each edge's carriers at 300 K", "program": "The DFT code and BoltzTraP2 26.3.1", "known_error": "We have no test on bands as narrow as its holes', whose masses depend strongly on the functional, and whose real carriers often hop as small polarons, while in our tests the electrons' masses of 12 semiconductors were 8% off HSE06's."}, "notes": ["A carrier's mass is the harmonic mean over directions.", "The distance to the next band is the least at one k-point, among the states within 0.1 eV of the edge.", "Coordinates of k are in the reciprocal axes of the conventional cell.", "The remaining notes are on the crystal's structure and ground state.", "The gap in r²SCAN+rVV10 is typically 20 to 30% too narrow, by our tests."], "values": {"electron_mass_mₑ": 0.47, "electron_masses_by_direction_mₑ": {"at 7° from the normal to the bc plane": 0.41, "along b": 0.46, "at 7° from c": 0.55}, "electron_density_of_states_mass_mₑ": 0.46, "effective_density_of_conduction_states_at_300_K_per_cm3": 7.8e+18, "conduction_bottom_at": "Γ", "distance_to_the_next_conduction_band_eV": 2.01, "hole_mass_mₑ": 3.5, "hole_masses_by_direction_mₑ": {"along b": 1.7, "at 4° from the normal to the bc plane": 4.3, "at 4° from c": 39}, "hole_density_of_states_mass_mₑ": 7.2, "effective_density_of_valence_states_at_300_K_per_cm3": 4.9e+20, "valence_top_at": "zone-boundary point k = (0.5, 0.5, −0.5)", "distance_to_the_next_valence_band_eV": 0.46}, "structure": {"cell": {"a": 10.892, "b": 4.943, "c": 7.371, "beta": 132.12}, "sites": [["Ga", "2a", 0, 0, 0], ["N", "4i", 0.0032, 0, 0.7318], ["H", "4i", 0.1139, 0, 0.4356], ["H", "8j", 0.0637, 0.1676, 0.7441], ["Cl", "2b", 0, 0.5, 0], ["Cl", "4i", 0.2901, 0, 0.2879]], "relaxed_in": "r²SCAN+rVV10", "starting_structure": "a calculated one, made by putting other elements into a structure from the Materials Project or the Crystallography Open Database and relaxing it with the learned potential PET-OMat"}, "ground_state": {"method": "r²SCAN+rVV10", "program": "dft", "energy_above_hull_meV_per_atom": 19, "magnetic_order": "none"}, "run_times": {"this_property": ["r²SCAN+rVV10 single point with band energies, 5 runs (12 atoms, 72 k-points): from 6 s (bands at 106 k-points) to 9 s (bands at 267 k-points) on 16 vCPUs (Intel Xeon), summing to 39 s.", "BoltzTraP2, band interpolation and Boltzmann transport (12 atoms, 3 bands, 634 irreducible k-points): 6 s on 4 vCPUs (AMD EPYC).", "Together these used 11 vCPU-minutes."]}}